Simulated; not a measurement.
{"property": "adsorption energy", "adsorbate": "F", "adsorbate_name": "fluorine atom", "adsorbate_formula": "F", "surface": "Mo(110), with half a layer of O in threefold hollows (2×1)", "series": ["Adsorption of single atoms on Mo(110), with half a layer of O in threefold hollows (2×1), changing the element", "Adsorption of the radicals CH3, NH2, OH and F on Mo(110), with half a layer of O in threefold hollows (2×1), changing the element", "Adsorption of F on metals with adsorbed O, changing the metal, with its usual cover of O", "Adsorption of F on the metals, nitrides and oxides that meet in selective deposition, changing the surface"], "definition": "The energy of the slab with one adsorbate, less those of the relaxed clean slab and the free adsorbate, so that a negative one means binding. It has no zero-point, thermal or spin–orbit term.", "method": "Plane-wave PAW DFT, with a dipole correction and Gaussian smearing of 0.2 eV, extrapolated to none. r²SCAN+rVV10 relaxed the slabs at a cutoff of 570 eV with a Γ-centred 3×3 mesh. rev-vdW-DF2, vdW-DF2 and RPBE each relaxed the lowest structure and its references again, with no search of its own (so a looser form may be lower in it) and with the slab scaled to its own lattice, at 510 eV (570 for vdW-DF2). The free adsorbate is in a box, at Γ with 0.01 eV of smearing. The DFT code's cutoffs are the middle of a smooth edge, and its single points have its search for lower electronic states. The slab's runs have no spin, and that with the adsorbate was tested for a magnetic state.", "slab": "The slab was cut from the bulk crystal, with 4 atomic layers. The lowest 2 are held at the bulk's places. Its cell has 64 Mo and 8 O, and one adsorbate on one side, which is 0.89 per nm².", "search": "The learned potential PET-MAD with D3 and another learned potential proposed poses from 128 starts and 8 further moves. DFT took a few steps in 8 trials, and went on to relax 2. The search didn't look for reactions with the surface or for sites beneath it, which may lie lower. Starts were put in contact, so a barrier may lie between the gas and a structure here.", "known_errors": "This sort of face wasn't checked against measurements. On others r²SCAN+rVV10 mostly bound small adsorbates too strongly, with mean errors of 23% for atoms, radicals and CO on bare metals, 31% for other molecules there and 41% on bare conducting compounds. Against the RPA on its own structures, on Cu, Ru, Mo and TiN, r²SCAN+rVV10 bound molecules more strongly by 0.42 eV on average (44%, in 38 cases), and atoms and radicals by 0.45 eV (12%, in 17). rev-vdW-DF2 did so by 21% and 13%. In 70 random cases, two searches that were at least as thorough as this one differed by over 0.05 eV in five (by up to 1.2 eV, or about 50%), and in a sixth only one of them found a minimum with the molecule whole. So a lower structure is missed in a few per cent or more. In 25 cases, 1.3 to 2 times the area moved the energy by 0.02 eV on average (1%), and 0.19 at most. On ten metallic faces two more held layers moved CO's and O's energies by 0.06 eV on average (2%), and by 0.13 at most.", "notes": ["The pattern of O is borrowed from W(110)."], "adsorption_energy_eV": {"r²SCAN+rVV10": -4.9, "rev-vdW-DF2": -4.92, "vdW-DF2": -4.62, "RPBE": -4.37}, "the_same_from_half_of_F2_eV": {"r²SCAN+rVV10": -4.04, "rev-vdW-DF2": -3.74, "vdW-DF2": -3.7, "RPBE": -3.38}, "in_r²SCAN+rVV10": {"geometry": {"about": "A bond here is a distance within 0.4 Å of the sum of two covalent radii, or 0.3 Å with H.", "binding": "It is bonded to 3 Mo of the surface, in a hollow with no atom of the next layer beneath it.", "bonds_to_the_surface": {"adsorbate F to surface Mo (which had 1 O among its neighbours)": {"ang": [2.1, 2.31], "bond_index_ICOBI": [0.28, 0.16]}, "adsorbate F to surface Mo (which had 2 O among its neighbours)": {"ang": [2.29], "bond_index_ICOBI": [0.16]}}, "height_of_its_lowest_F_over_the_outermost_O_ang": 0.33, "largest_move_in_the_slab_but_for_H_ang": {"Mo": 0.09}, "shortest_distance_to_its_periodic_images_ang": 10.89}, "parts_of_the_energy_eV": {"straining_the_slab": 0.12, "joining_the_two_in_those_shapes": -5.02}, "rVV10's_term_within_the_whole_eV": -0.11, "bader_charges_e": {"net_on_the_adsorbate's_atoms": -0.71, "at_its_closest_bonds_before_and_after": {"surface Mo (which had 2 O among its neighbours)": [0.62, 0.79], "surface Mo (which had 1 O among its neighbours)": [0.37, 0.63]}}, "work_function_clean_and_covered_eV": [5.17, 5.32], "d_band_centre_of_the_clean_site_from_the_fermi_level_eV": {"Mo": -0.37}, "moments_muB": {"free_adsorbate": 1.0, "clean_slab": 0.0, "slab_with_the_adsorbate": 0.0, "of_which_on_the_adsorbate_by_hirshfeld": 0.0}, "vibrations": {"about": "Harmonic and unscaled. The slab is fixed but for atoms bonded to the adsorbate (unless 6.5 or more times as heavy as their partner), so some modes are partly the slab's. The zero-point change is with all of it fixed. The adsorbed list has only modes with over 12% of their kinetic energy on the adsorbate. Modes against the surface are rough, and those under 100 cm⁻¹ aren't listed.", "adsorbed_per_cm": [435], "change_of_zero_point_energy_on_adsorption_eV": 0.05}, "other_relaxed_structures": [{"binding": "It is bonded to 3 Mo of the surface, in a hollow with no atom of the next layer beneath it. Within the slab 2 Mo–O bonds opened and 2 Mo–O bonds formed.", "closest_bonds": ["adsorbate F to surface Mo (which had 2 O among its neighbours), 2.12 Å", "adsorbate F to surface Mo (which had 2 O among its neighbours), 2.20 Å"], "energy_from_the_same_zero_eV": -4.79}], "structure": {"about": "In Å, from the slab's nearest atom, with z along the outward normal.", "cell_ang": [[10.891, 0.0, 0.0], [-3.63, 10.268, 0.0], [0.0, 0.0, 25.0]], "adsorbate": ["F -1.18 0.92 1.48"], "nearest_atoms_of_the_slab": ["Mo 0.00 0.00 0.00", "Mo -2.67 -0.03 0.02", "Mo -0.99 2.69 0.00", "O 1.43 0.90 1.14", "O -4.07 0.94 1.13", "O 0.50 3.49 1.15", "Mo -3.59 2.56 0.00", "O -3.15 -1.67 1.15", "Mo -1.75 1.29 -2.22", "Mo 1.90 2.52 0.02", "Mo -1.74 -2.60 0.03"]}}, "as_the_other_functionals_relaxed_it": {"rev-vdW-DF2": {"lattice_longer_by_percent": 0.1, "bond_from_its_F_to_Mo_ang": 2.11}, "vdW-DF2": {"lattice_longer_by_percent": 2.7, "bond_from_its_F_to_Mo_ang": 2.16}, "RPBE": {"lattice_longer_by_percent": 1.0, "binding": "It is bonded to 2 Mo of the surface.", "bond_from_its_F_to_Mo_ang": 2.1}}, "orbital_levels_from_the_vacuum_eV": {"about": "An empty level within 1.2 eV of the vacuum is left out.", "r²SCAN+rVV10": {"free_adsorbate": {"highest_filled": -10.74, "lowest_empty": -8.07}}}, "runs_below": "They are those on the slab with its adsorbate, and any that ran out of memory. The references' had like inputs, and are left out with their warnings. The first steps were stopped after six on purpose, which the DFT code can call a failure.", "run_times": ["relaxations with a learned potential, and not DFT (73 atoms): 9 s on one shared H100.", "search for poses with the learned potential PET-MAD-S 1.6.0 and D3 (73 atoms): 344 s on 16 vCPUs (AMD EPYC).", "r²SCAN+rVV10 first steps from several poses in the DFT code, 2 runs (73 atoms): 1,320 to 1,430 s each on 8 vCPUs (AMD EPYC, Intel Xeon).", "r²SCAN+rVV10 forces at displaced structures, for vibrations, in the DFT code (73 atoms): 2,874 s on 8 vCPUs (AMD EPYC).", "r²SCAN+rVV10 single point (73 atoms): 943 s on 16 vCPUs (AMD EPYC).", "r²SCAN+rVV10 single point (73 atoms): 447 s on 8 vCPUs (AMD EPYC).", "run in the DFT code that needed more memory: 453 s on 8 vCPUs (AMD EPYC).", "rev-vdW-DF2 relaxation (73 atoms): 182 s on 8 vCPUs (AMD EPYC).", "rev-vdW-DF2 single point (73 atoms): 90 s on 8 vCPUs (AMD EPYC).", "vdW-DF2 relaxation (73 atoms): 227 s on 8 vCPUs (AMD EPYC).", "vdW-DF2 single point (73 atoms): 136 s on 8 vCPUs (AMD EPYC).", "RPBE relaxation (73 atoms): 322 s on 8 vCPUs (AMD EPYC).", "RPBE single point (73 atoms): 59 s on 8 vCPUs (AMD EPYC)."]}